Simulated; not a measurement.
{"formula": "MnAl2Te4", "space_group": "P-42m", "property": "electric field gradients and quadrupole couplings", "method": {"name": "r²SCAN+rVV10", "program": "dft", "known_error": "In our tests on 74 crystals, none a known magnet or with a U, 83 quadrupole couplings lay typically 10% from the measured ones, but small ones can be far off, and in four salts with nearly degenerate d orbitals Fe's Mössbauer splittings were mostly 1.6 to 3 times too large."}, "notes": ["The gradients are for atoms at rest. Vzz is the tensor's principal value of largest size. A coupling is the size of eQVzz/h, for the isotope's tabulated quadrupole moment Q (Stone, IAEA, INDC(NDS)-0833, 2021).", "Spin–orbit coupling is left out, which can move the gradients at and beside Te. In our tests it moved some heavy elements' by next to nothing, and Bi's in Bi₂Se₃ by over half.", "The gradients are those of the magnetic state, whose order, uneven filling of the orbitals or slight distortion can give a site a gradient or an asymmetry that the structure's symmetry forbids. Where it makes a site's atoms differ, the largest is given. An NQR line leaves out the hyperfine field of that order, which would split it.", "The remaining notes are on the crystal's structure and ground state.", "Without a U, the gap in r²SCAN+rVV10 of a compound with moments on an open d shell can be several times too narrow.", "r²SCAN+rVV10 can choose the wrong magnetic order, or give one to a crystal that really has none."], "caution": "The crystal's structure or ground state is in some doubt; see the notes after the results.", "values": {"sites": {"Mn": {"Vzz_1e21_V_per_m2": -1.23, "asymmetry": 0.0, "isotope": "55Mn", "quadrupole_coupling_size_MHz": 9.83, "highest_NQR_line_MHz": 2.95}, "Al": {"Vzz_1e21_V_per_m2": -0.21, "asymmetry": 0.64, "Vzz_axis": "at right angles to c", "isotope": "27Al", "quadrupole_coupling_size_MHz": 0.752, "highest_NQR_line_MHz": 0.211}, "Te": {"Vzz_1e21_V_per_m2": -27.1, "asymmetry": 0.61}}}, "structure": {"cell": {"a": 5.929, "c": 6.23}, "sites": [["Mn", "1a", 0, 0, 0], ["Al", "2f", 0.5, 0, 0.5], ["Te", "4n", 0.2685, 0.2685, 0.2437]], "relaxed_in": "r²SCAN+rVV10", "starting_structure": "a calculated one from the Alexandria database"}, "ground_state": {"method": "r²SCAN+rVV10", "program": "dft", "energy_above_hull_meV_per_atom": 10, "magnetic_order": "antiferromagnetic"}, "notes_on_the_results": {"notes": ["By Löwdin's projections, Al's p orbital along the axis of Vzz holds 0.61 electrons, and the two across it 0.61 each on average. These counts move charge from anions to cations, so they compare only between sites with like neighbours, and to about 0.03 electron. In our tests an imbalance of under 0.2 electron followed the gradient poorly.", "The remaining notes are on the crystal's structure and ground state.", "The crystal lies 10 meV per atom above another structure of this formula, one built by analogy with a form of MnIn₂Te₄, in space group I-4."]}, "run_times": {"this_property": ["r²SCAN+rVV10 single point with electric field gradients (14 atoms, 96 k-points, spin-polarised): 20 s on 16 vCPUs (AMD EPYC).", "r²SCAN+rVV10 single point (14 atoms, 96 k-points, spin-polarised): 22 s on 16 vCPUs (AMD EPYC).", "Together these used 11 vCPU-minutes."]}}